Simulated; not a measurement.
{"material": "amorphous Ta₂O₅", "defect": "interstitial Na", "method": "These results are calculated by density functional theory, in the hybrid HSE06 unless a key names another functional. The film is modelled by 6 periodic cells, with no surface, which were chosen from 8 for a low energy and a wide gap. First the learned potential PET-MAD-S 1.6 quenched them from the melt at about 70 K/ps, with springs to keep hot anions from pairing. r²SCAN then aged each by keeping whichever of over 100 local disturbances lowered it, and r²SCAN+rVV10 relaxed it to zero stress. Plain r²SCAN then relaxed its atoms once more. Each site is a random hollow of a cell. The film only relaxes about the defect, and isn't melted or annealed with it, so an impurity that was there during growth may be bonded otherwise. The search can move the defect by a bond or more, and to another place at each charge. Our plane-wave PAW DFT code relaxed each charge at fixed volume and spin, first in r²SCAN (500 eV) from distorted starts and from the neighbouring charges' structures, and then in HSE06 (450 eV) from the best of those, at Γ. Spin–orbit coupling and zero-point motion are left out. Charged cells have Kumagai and Oba's correction, and vertical levels that of Gake et al., both in our own code, with the film's dielectric constants from perturbation theory in r²SCAN, at Γ in one to three of its cells.", "known_error": "In our tests, mostly on vacancies, H and main-group guests in oxides and nitrides, a site's thermodynamic level in HSE06 moved by 0.05 eV in VASP at the same structures (root mean square), by 0.2 in a cell four times as large, and by 0.2 with 60% more starts, which moved a mean of six sites by 0.1. Most hardly moved, and a few by 1 eV or more. Those starts moved HSE06's vertical levels by 0.4 eV, and formation energies in both HSE06 and r²SCAN by 0.2, apart from two sites in Si₃N₄. Where we compared them, HSE06's gaps of such cells lay from about 1.5 eV under measured ones (SiO₂ and AlN) to about 1 over (Nb₂O₅), so whether a level near an edge is in a real film's gap isn't settled.", "check_against_measurements": "In HSE06, eleven vertical levels in amorphous oxides were 0.9 eV from measured absorption, photoemission and detrapping energies (root mean square), which misses our bar of 0.6, though an absorption also has the attraction that these leave out. The error in a change was 1.2 eV, against 2.1 for predicting none. HSE06's thermodynamic levels in two silicate glasses failed against redox potentials in melts: under 80% of pairs were in order, and changes were worse than predicting none. A melt compensates each charge and these cells don't, and the errors follow the defect's charge, by about 1 eV for each unit.", "definitions": "A level is the Fermi level at which two relaxed charges are equal in energy, whatever barrier lies between them. A vertical level keeps the atoms of its first charge, and has no attraction between electron and hole. Each method's edges are its own highest filled and lowest empty levels of the same cell with nothing added. They can be tail states, and they and the film's own traps can lie on the miscoordinated atoms that a fast quench leaves. U is the level at which a charge gains an electron less that at which it loses one. It is given only at sites where every carrier is on or beside the defect, and the spin on the Na changes in both steps with no bond between anions made or broken, so its mean needn't be the difference of the mean levels. A carrier counts as spread if under about half of it lies in a sphere of 15 atoms' volume. So small a cell can't hold a shallow, hydrogen-like state. A state with no unpaired electron is spin-restricted. Each method has its own state of each charge, which is the lowest that it found, except that one with a spread carrier has to be 0.7 eV lower to count, and one with a carrier trapped elsewhere 0.5 eV. Charges that weren't tried can be lower, as the film itself can trap further carriers. A bond is any contact within 0.45 Å of the covalent radii's sum that no third atom bridges at over 80°. Formation energies have the Fermi level at the method's own valence edge, and exchange atoms with bcc Na. They leave out what the glass itself gained, where undoing the defect shows a gain. If the Na held all the change, its formal valence would be the charge.", "charges_tried": ["+1", "0"], "sites": 6, "levels": [{"charges": "+1/0", "above_valence_edge_in_hse06_ev": {"mean": 4.52, "standard_deviation": 0.16, "sites": 6}, "below_conduction_edge_in_hse06_ev": {"mean": 0.36, "standard_deviation": 0.11, "sites": 6}, "above_valence_edge_by_site_in_hse06_ev": [4.3, 4.43, 4.49, 4.78, 4.51, 4.62], "above_valence_edge_in_r2scan_ev": {"mean": 3.64, "standard_deviation": 0.13, "sites": 5}, "notes_on_hse06": ["At all 6 sites a carrier lies mainly on the film's atoms beyond the defect's first neighbours at charge 0, in a trap that the film has anyway or that the defect made."]}], "states_in_hse06": [{"charge": "+1", "sites_where_it_is_the_lowest_of_the_charges_tried_somewhere_in_the_gap": 6, "sites_by_unpaired_electrons": {"0": 6}, "bonds_of_the_added_Na": {"O": {"mean_number": 4.7, "mean_length_angstrom": 2.4}}, "formation_energy_in_r2scan_ev": {"mean": -4.77, "standard_deviation": 0.47, "sites": 6}}, {"charge": "0", "sites_by_where_its_carriers_lie": {"some trapped elsewhere in the film": 6}, "sites_where_it_is_the_lowest_of_the_charges_tried_somewhere_in_the_gap": 6, "sites_by_unpaired_electrons": {"1": 6}, "sites_by_element_with_most_spin": {"Ta": 6}, "spin_on_the_added_Na_where_the_state_has_unpaired_electrons": {"mean": 0.0, "standard_deviation": 0.0, "sites": 6}, "bonds_of_the_added_Na": {"O": {"mean_number": 4.8, "mean_length_angstrom": 2.4}}, "formation_energy_in_r2scan_ev": {"mean": -1.06, "standard_deviation": 0.4, "sites": 5}}], "film": {"cells": 6, "atoms_in_a_cell": {"O": 75, "Ta": 30}, "atoms_of_all_its_cells_by_number_of_bonds_in_r2scan": {"O": {"2": 305, "3": 144, "4": 1}, "Ta": {"4": 2, "5": 50, "6": 109, "7": 18, "8": 1}}, "density_in_r2scan_rvv10_g_per_cm3": 7.66, "static_dielectric_constant_in_r2scan": 22.49, "electronic_dielectric_constant_in_r2scan": 4.44, "gap_in_hse06_ev": 4.88, "gap_in_r2scan_ev": 3.78, "cells_found_to_trap_one_hole_stably_with_nothing_added_in_hse06": "6 of 6", "level_of_that_hole_above_valence_edge_in_hse06_ev": {"mean": 1.01, "standard_deviation": 0.08, "sites": 6}, "cells_found_to_trap_one_electron_stably_with_nothing_added_in_hse06": "6 of 6", "level_of_that_electron_above_valence_edge_in_hse06_ev": {"mean": 4.6, "standard_deviation": 0.14, "sites": 6}}, "run_times": ["a batch of r²SCAN relaxations in our DFT code, 44 runs (105 to 106 atoms): 13 to 691 s each on 16 vCPUs (AMD EPYC).", "a batch of HSE06 relaxations in our DFT code, 25 runs (105 to 106 atoms): 37 to 1,471 s each on 16 vCPUs (AMD EPYC, Intel Xeon)."]}